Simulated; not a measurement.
{"formula": "C7H6Cl2N2O", "space_group": "P2_1/c", "property": "spin–orbit splittings at the band edges", "method": {"name": "r²SCAN with spin–orbit coupling", "program": "dft", "known_error": "In our tests on 11 semiconductors with no atom heavier than tellurium, r²SCAN's split-off energies were typically 5% under the measured ones (in Carrier and Wei, arXiv:cond-mat/0403409), while its gaps are usually too narrow, and its spin splittings have had only one test against measurement (Sakano et al., arXiv:1205.3005)."}, "notes": ["The bands, and so the gap, were made self-consistent with spin–orbit coupling, with no atom moved.", "The crystal has an inversion, which with time reversal keeps every level twofold, so no band's spins are split.", "Coordinates of k are in the reciprocal axes of the conventional cell.", "The remaining notes are on the crystal's structure and ground state.", "In a crystal of molecules, the gap in r²SCAN+rVV10 was typically 35 to 45% narrower than by G₀W₀ in our tests."], "values": {"r²SCAN_gap_without_the_coupling_eV": 4.17, "r²SCAN_gap_with_the_coupling_eV": 4.17, "valence_top_at": "Γ", "conduction_bottom_at": "near k = (0.33, 0, 0.21)", "valence_spin_splitting_meV": 0, "valence_spin_splitting_coefficient_α_eV_Å": 0, "conduction_spin_splitting_meV": 0, "conduction_spin_splitting_coefficient_α_eV_Å": 0}, "structure": {"cell": {"a": 7.483, "b": 14.273, "c": 8.926, "beta": 121.81}, "sites": [["C", "4e", 0.003, 0.1511, 0.1159], ["C", "4e", 0.0406, 0.5077, 0.2591], ["C", "4e", 0.0766, 0.0643, 0.1979], ["C", "4e", 0.1295, 0.2091, 0.0645], ["C", "4e", 0.1956, 0.6789, 0.4226], ["C", "4e", 0.24, 0.5367, 0.3044], ["C", "4e", 0.3196, 0.6223, 0.3871], ["H", "4e", 0.0225, 0.5589, 0.805], ["H", "4e", 0.2137, 0.2047, 0.7747], ["H", "4e", 0.2705, 0.1475, 0.5022], ["H", "4e", 0.3324, 0.0089, 0.7739], ["H", "4e", 0.4754, 0.645, 0.4228], ["H", "4e", 0.4897, 0.1812, 0.6774], ["O", "4e", 0.1349, 0.1899, 0.9322], ["N", "4e", 0.2308, 0.2187, 0.6709], ["N", "4e", 0.3449, 0.1538, 0.6355], ["Cl", "4e", 0.2924, 0.7122, 0.0193], ["Cl", "4e", 0.3236, 0.0258, 0.2514]], "relaxed_in": "r²SCAN+rVV10", "starting_structure": "a measured one from the Crystallography Open Database"}, "ground_state": {"method": "r²SCAN+rVV10", "program": "dft", "energy_above_hull_meV_per_atom": 325, "magnetic_order": "none"}, "notes_on_the_results": {"notes": ["Without the coupling, neither edge is a threefold level that lies clear of the other bands, so no split-off energy is given."]}, "run_times": {"this_property": ["r²SCAN single point, 2 runs (72 atoms): 9 s (12 k-points) and 16 s (48 k-points) on 16 vCPUs (Intel Xeon).", "r²SCAN single point with band energies, 2 runs (72 atoms, 12 k-points): 31 s (bands at 42 k-points) and 32 s (bands at 80 k-points) on 16 vCPUs (Intel Xeon).", "r²SCAN+SOC single point with band energies (72 atoms, 12 k-points, with a search for the band edges over many further k-points): 40 s on 16 vCPUs (Intel Xeon).", "Together these used 34 vCPU-minutes."]}}